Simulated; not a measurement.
{"film": "amorphous In–Zn oxide (In:Zn = 2:1)", "defect": "one added H", "method": "Plane-wave PAW DFT in VASP 6.6.1, with the potentials In_d, Ga_d_GW, Zn, O and H, at 450 eV, in a periodic amorphous cell of about 72 metal atoms, made self-consistent at the one k-point (¼, ¼, ¼). Each run begins with a rough one in PBEsol, which in a charged cell gives a BRMIX warning, as it starts from neutral atoms. Every run is a single point at a structure that r²SCAN relaxed in our DFT code, in a cell that a learned potential had quenched. A defect's structure is a minimum from a search about one site. It needn't be the lowest there, nor its charge the stable one. The cell has one defect for about 100 O, and a uniform background cancels any charge. Its O are matched to the perfect film's by the least movement, which also names any vacant site, and a distance from the defect is from the nearest of that site and its H. r²SCAN and LAK are meta-GGAs, and HSE06 is a screened hybrid. A shift is a core electron's binding energy, as XPS sees it, less its element's mean in the perfect cell. An initial-state shift has no hole, and is that of the depth of r²SCAN's 1s level, for the metals too. A shift with the hole comes from the cost in total energy of taking an electron from one atom's O 1s, In 3d, Ga 2p or Zn 2p shell and out of the cell, while the valence electrons relax, without spin, and the atoms and the other core electrons are held. That cost less the 1s level's depth is set against its mean over eight O, or two atoms of that metal, drawn at random from the perfect cell, and the difference is added to the initial-state shift. A defect's cell is aligned with the perfect one on the levels of the half of the atoms that lie furthest from the defect. The atoms described are any hydroxyl's O, the nearest metal to any H on metal and, where electrons are trapped, the nearby metal or pair of metals whose spheres gain most s electrons in r²SCAN. Beside an H, those must also match the metals that hold the electrons in our DFT code. If that leaves no O or no metal, the most changed one is added, which is that within 4 Å whose 1s level the defect moves most, up or down. In, Ga and Zn count as bonded to O within 2.65, 2.35 and 2.5 Å, and to H within 2.45, 2.2 and 2.25, and H to O within 1.3.", "film's_making": "The film is modelled by 8 cubic, periodic and stoichiometric cells of 168 atoms, with no surface and no hydrogen of their own. A learned potential cooled each from a melt, at 30 K/ps from 1,900 to 700 K, at no pressure. Most compositions were cooled more slowly, but those like this one then tend to crystallise. r²SCAN relaxed the cells to zero pressure, though a cube keeps a shear stress of about 1 GPa, and aged them: it put a vacancy (neutral, and +2) or a proton at each O, or a hydride beside each metal atom, relaxed, undid that and relaxed again, and kept any form that was over 0.04 eV lower with no O–O or metal–metal bond. A wider search can still find lower ones. A sputtered or ALD film isn't made so, and its structure may differ.", "known_errors": "An initial-state shift can have the wrong sign beside a defect: in our first 450 or so defects, r²SCAN's hole added 0.4 to 1.0 eV at a hydroxyl, and took 0.3 to 1.0 eV from a metal with trapped electrons, 0.2 ± 0.1 from a hydride's metal and 0.1 ± 0.2 from an O beside a vacancy. Beside a charged defect that was alone, with no free carriers, the shifts would be roughly 0.2 eV higher for each positive charge and lower for each negative one, which can be 100% of them, and that isn't added. The few drawn atoms leave the zero of the shifts with a hole unsure by about 0.04 eV, or 8% of a shift of 0.5 eV. In five defects' cells, a cutoff of 600 eV or four k-points moved r²SCAN's shifts by at most 0.01 eV, or 2% of their mean size. Between gases, such shifts were within about 5% of those of PySCF with all electrons, though each metal had only two or three gases. No larger cell was tried, and no second code has repeated a film.", "lab_check": "Against hydroxyls' measured O 1s shifts in eight crystalline hydroxides and oxyhydroxides, r²SCAN's were 14% (0.16 eV) off on average, mostly too small, which passes our bar of 25%. LAK's and HSE06's were 12% off. In amorphous InGaZnO₄, ZnGa₂O₄ and ZnAl₂O₄, seven separations of O 1s from a metal's line, less the same in that metal's own oxide, were 92% (0.23 eV) off in r²SCAN, which misses that bar, though the sources themselves scatter by 0.1 to 0.3 eV. The shifts of metal–metal bonds in GaSe and InSe had the right sign and were 33% too small, but are too few for a test. No shift at a vacancy or a hydride was checked.", "series": "XPS shifts: added H atoms in amorphous In–Zn oxide (In:Zn = 2:1)", "cell": {"name": "cell 2, site 128", "atoms_with_no_defect": "In48 Zn24 O96", "side_Å": 13.0, "film's_density_g/cm³": 6.48}, "charge": "−1", "hydrogen_is": "H on metal", "atoms_within_4_Å_of_the_defect_or_described_below,_by_their_numbers_in_this_cell,_xyz_in_Å": "H 168: 0.00 0.00 0.00; In 22: -1.24 1.22 -0.20; In 38: 1.72 -0.38 0.78; O 152: 0.12 -0.95 2.20; O 95: 2.07 -0.29 -1.37; O 105: -1.33 -0.68 -2.17; O 96: -2.65 -0.21 0.49; O 125: 0.09 2.32 -1.53; O 81: 1.99 1.81 0.81; Zn 51: 1.00 0.93 -2.59; In 8: -1.79 -1.80 1.67; O 101: 2.11 -2.53 0.51; Zn 57: -0.07 0.72 3.33; O 128: -1.63 2.84 1.10; O 161: -1.65 -3.17 0.09; Zn 65: -0.06 -1.92 -3.07; In 41: 1.31 3.40 -0.23; In 37: -3.21 -1.07 -1.39; O 100: -2.70 2.14 -1.40; O 166: 0.65 -3.20 -1.83; In 29: 0.37 -3.75 0.21; In 11: 2.63 -2.40 -1.58; O 121: 3.36 -0.05 2.14", "about_this_form": ["This form came from a search for H on metal, which usually isn't the lowest at this charge: in r²SCAN a hydroxyl beside a metal–metal bond is often lower."], "atoms": [{"line": "O 1s of atom 152", "is": "the most changed O within 4 Å", "neighbours_(and_how_many_O_each_metal_has)": "Zn at 2.03 Å (4 O), In at 2.16 Å (5 O), In at 2.21 Å (5 O), In at 2.47 Å (6 O)", "from_the_defect_Å": 2.4, "in_the_perfect_film": "Zn at 2.05 Å (4 O), In at 2.14 Å (5 O), In at 2.23 Å (6 O), In at 2.25 Å (5 O)", "moved_from_there_Å": 1.22, "initial-state_shift_in_r²SCAN_eV": 0.11, "of_which_the_change_from_the_perfect_film_eV": -0.61, "shift_with_the_hole_eV": {"r²SCAN": -0.11, "LAK": -0.11, "HSE06": -0.1}}, {"line": "In 3d of atom 22", "is": "the nearest metal to an H on metal", "neighbours": "O at 2.10, 2.12, 2.12 and 2.18 Å; H at 1.75 Å; nearest metal In at 3.22 Å", "from_the_defect_Å": 1.75, "in_the_perfect_film": "O at 2.09, 2.13, 2.14, 2.15, 2.23 and 2.57 Å; nearest metal In at 3.24 Å", "moved_from_there_Å": 0.1, "initial-state_shift_in_r²SCAN_eV": -0.01, "of_which_the_change_from_the_perfect_film_eV": -0.12, "shift_with_the_hole_eV": {"r²SCAN": -0.17, "LAK": -0.19, "HSE06": -0.18}}], "other_atoms_within_4_Å": {"columns": "the atom (and its neighbours), its distance from the defect in Å, its initial-state shift in r²SCAN, and the change in that from the perfect film, in eV", "rows": ["In 38 (5 O and 1 H, was 5 O) 1.92 0.14 0.10", "O 95 (In3Zn) 2.50 -0.22 -0.13", "O 105 (In2Zn, was In3Zn) 2.64 -0.43 -0.19", "O 96 (In4) 2.70 0.25 -0.02", "O 125 (In3Zn) 2.79 0.47 -0.25", "O 81 (In3) 2.81 -0.20 -0.06", "Zn 51 (4 O) 2.93 0.32 -0.01", "In 8 (5 O) 3.04 -0.03 -0.19", "O 101 (In4, was In3) 3.34 -0.16 0.04", "Zn 57 (4 O) 3.41 0.09 0.07", "O 128 (In3) 3.46 -0.21 0.10", "O 161 (In2Zn) 3.58 0.09 0.01", "Zn 65 (4 O) 3.63 0.10 -0.07", "In 41 (4 O) 3.65 0.37 -0.01", "In 37 (5 O) 3.66 -0.12 -0.01", "O 100 (In4) 3.72 -0.13 0.15", "O 166 (In3Zn) 3.75 -0.11 0.09", "In 29 (5 O) 3.77 -0.05 0.03", "In 11 (5 O, was 6 O) 3.90 -0.47 -0.02", "O 121 (In3Zn) 3.99 0.28 -0.02"]}, "initial-state_shifts_in_r²SCAN_of_the_cell's_96_O": {"mean_change_from_the_perfect_film_of_the_12_within_4_Å_eV": -0.07, "greatest_eV": {"here": 0.65, "at_the_same_sites_in_the_perfect_film": 0.72}, "number_over_+0.8_eV": {"here": 0, "at_the_same_sites_in_the_perfect_film": 0}}, "rough_addition_to_the_shifts_beside_the_defect_if_it_were_alone,_with_no_background_or_free_carriers,_as_a_point_charge_in_the_film's_calculated_static_permittivity_eV": -0.18, "mean_seconds_for_one_hole_on_16_vCPUs,_with_the_last_two_starting_from_r²SCAN's_orbitals": {"the start in PBEsol": 269, "r²SCAN": 535, "LAK": 606, "HSE06": 2806}, "run_times": ["r²SCAN ground state, with core levels and field gradients, in VASP, 2 runs (168 to 169 atoms): 731 to 815 s each on 16 vCPUs (AMD EPYC).", "single points with a core hole in r²SCAN, then LAK, then HSE06, in VASP, 2 runs (169 atoms): 4,162 to 4,273 s each on 16 vCPUs (AMD EPYC, Intel Xeon).", "LAK ground state, with core levels and field gradients, in VASP (169 atoms): 1,021 s on 16 vCPUs (AMD EPYC).", "HSE06 ground state, with core levels and field gradients, in VASP (169 atoms): 1,976 s on 16 vCPUs (Intel Xeon)."]}